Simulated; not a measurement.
{"formula": "Ra2NiSb2", "space_group": "C2/m", "property": "optical response and colour of a metal", "method": {"name": "r²SCAN+rVV10", "program": "dft", "known_error": "In our tests on 21 metals, its reflectance near 633 nm missed the measured one by 4 percentage points in the median, but by 19 to 28 in copper, TiN and AuAl₂, and in an earlier test by 38 in VN."}, "notes": ["The spectrum is that of independent particles, without local fields or spin–orbit coupling. The free electrons' damping isn't calculated, but taken as 0.1 eV. The transitions between bands are smeared by 0.1 eV, and their lifetimes, which would smooth peaks and dips, are left out.", "A reflectance is a flat surface's at normal incidence, and the colour is that of its mirror reflection in daylight. They and ε are means over polarisations. The film is free-standing and has that mean ε, and the sunlight is AM1.5G. The sphere is far smaller than the wavelength, and a value for a range is a mean over photon energy.", "The lowest plasmon is taken as the first energy at which ε₁ rises through zero with an ε₂ under 2, or under 5 if that zero is sharp. The strongest peak of energy loss can lie far higher. Over 8 eV ε₁ often grazes zero, so the plasmon can be many eV wide, and another zero could have counted. Its energy hasn't been tested against measurement.", "The remaining notes are on the crystal's structure and ground state.", "Nearly all the compounds of Ra from which the hull is built are copies of like elements' compounds, so a missing competing phase is likelier than usual."], "values": {"unscreened_plasma_energy_of_free_electrons_eV": 1.87, "least_unscreened_plasma_energy_over_polarisations_eV": 0.71, "polarisation_of_plasmon_and_onset": "in the direction in which the crystal conducts best", "lowest_plasmon_eV": 10.51, "interband_onset_eV": null, "reflectance_percent": {"450 nm": 31, "550 nm": 34, "633 nm": 39, "650 nm": 40}, "permittivity_at_633_nm": {"ε1": 3.0, "ε2": 9.3}, "interband_ε2": {"0.5 eV": 12, "0.75 eV": 6.2, "1 eV": 6.3, "1.25 eV": 15, "1.5 eV": 16, "2 eV": 9.1, "3 eV": 7.6, "5 eV": 6.5}, "colour_CIELAB": {"L*": 66, "a*": 3, "b*": 5, "C*": 6}, "sunlight_absorbed_by_an_opaque_piece_percent": 61, "daylight_through_a_10_nm_film_percent": 45, "width_of_hyperbolic_range_eV": 0.32, "absorption_of_a_small_sphere_in_water_um2_per_um3": {"400 to 700 nm": 18, "700 to 1350 nm": 5.8}, "mean_interband_ε2_from_800_to_2500_nm": 10}, "structure": {"cell": {"a": 12.963, "b": 4.474, "c": 12.41, "beta": 107.49}, "sites": [["Ra", "4i", 0.0875, 0, 0.4004], ["Ra", "4i", 0.3105, 0, 0.8687], ["Ni", "4i", 0.4285, 0, 0.1831], ["Sb", "4i", 0.0439, 0, 0.8982], ["Sb", "4i", 0.352, 0, 0.3449]], "relaxed_in": "r²SCAN+rVV10", "starting_structure": "a guess, made by putting other elements into a known structure and scaling its cell"}, "ground_state": {"method": "r²SCAN+rVV10", "program": "dft", "energy_above_hull_meV_per_atom": 110, "magnetic_order": "none"}, "notes_on_the_results": {"notes": ["The free electrons' plasma energy is 1.87 eV (2.9 along b, 1.3 at 33° from c and 0.7 at 51° from a). The plasmon is given for light polarised in the direction in which the crystal conducts best. That polarisation's ε₁ first rises through zero at 0.97 eV, but with an ε₂ of 6.0 that is too damped to count as a plasmon. The lowest zero that is sharp, or has little loss, is the plasmon at 10.51 eV.", "Up to 8 eV, the mean ε₂ of the transitions between bands has a local peak of 16 at 1.5 eV. For light polarised in the direction in which the crystal conducts best, the ε₂ of the transitions between bands is already over 1 at 0.3 eV, the lowest energy that is looked at, so no onset is given. A clear window, in which it stays under 1 just above the plasmon, is looked for only where the plasmon lies under 5 eV.", "At 633 nm, by axis, ε is −1.8 + 12i at 13° from c, 1.7 + 8.2i along b and 9.0 + 7.5i at 30° from a. Depending on the polarisation, the reflectance runs from 33 to 49%, a contrast of 16 points.", "The absorption of a small sphere of it in water has no strong, clear peak between 0.5 and 5 eV, but rises to 58 μm² per μm³ by 5 eV. The sphere's plasmon needs ε₁ near −3.5 and a small ε₂.", "From 0.39 eV to 0.71 eV the crystal is hyperbolic: ε₁ is negative for one polarisation and positive for another, and in both larger in size than ε₂. The loss matters least at 0.56 eV, where ε is −24 + 21i along b and 11 + 3.7i nearly perpendicular to the bc plane. Its lower end is set by the positive ε₁, and just beyond it ε is 9.1 + 9.2i at 49° from a. Its upper end is set by the negative ε₁, and just beyond it ε is −12 + 12i along b."]}, "run_times": {"this_property": ["r²SCAN+rVV10 single point with independent-particle optics (10 atoms, 180 k-points, 122 empty bands, k·p interpolation between the k-points): 24 min on 16 vCPUs (Intel Xeon)."]}}